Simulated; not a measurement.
{"formula": "Lu", "space_group": "P6_3/mmc", "property": "orbital make-up of the electronic states", "method": {"name": "r²SCAN, with Löwdin's projections of the states", "program": "our DFT code", "known_error": "In our tests on 61 crystals, our DFT code and VASP agreed within 0.05 eV on a centre and 1 point on a share nine times in ten, but another choice of orbitals often changes a share by 10 to 60% of itself, and typically moves a centre by 0.1 eV, or by 0.3 for an early metal's d and 0.7 for a metal's p."}, "notes": ["Our DFT code projects the states on free atoms' orbitals, made orthogonal by Löwdin's method, and our own script averages over energy, so counts and shares are approximate.", "A shell's centre is the mean energy of the middle 80% of its filled states, over all its element's atoms, and its marks are the means around their 10% and 90% points. Its count includes its share of the bonds, so a formally empty shell has one too.", "Energies are from the Fermi level, and states are counted down to −12 eV, or −17 for Lu 5d. A shell may have gaps between its marks, so its centre is a mean and needn't be a level. Weight in a distant band can pull a mark far out, and the centre too.", "Densities of states are of both spins, and are converged to about 5%, except beside narrow peaks and in dips. Those at the Fermi level are averaged over about 0.1 eV, so beside a steep edge they take in its tail.", "The rest of the states lies in shells that aren't named, such as most elements' outer s, or in no orbital, as between the atoms. Most metals' empty p shells aren't projected on, so their neighbours' counts and shares take in part of that weight.", "The d shell of Lu is wide enough to take in part of the neighbours' states, so its weight in the filled states and at the Fermi level can be too high.", "r²SCAN puts Lu's filled 4f levels too high, so their centre is too shallow.", "These states are calculated without spin–orbit coupling, which would split Lu 4f.", "The remaining notes are on the crystal's structure and ground state.", "r²SCAN can give a metal moments that are too large, or that the real one lacks, and can choose the wrong order."], "values": {"filled_shells": {"Lu 5d": {"electrons_per_atom": 2.1, "centre_eV": -1.23, "lower_mark_eV": -2.9, "upper_mark_eV": -0.3}, "Lu 4f": {"electrons_per_atom": 14.0, "centre_eV": -5.04, "lower_mark_eV": -5.1, "upper_mark_eV": -5.0}}, "states_at_the_fermi_level_per_eV_per_atom": 0.81, "mean_states_per_eV_per_atom_in_ranges_from_the_fermi_level": {"−1.5 to 0 eV": 1.0, "−0.3 to 0 eV": 0.86, "0 to 0.3 eV": 0.89, "0 to 1.5 eV": 1.15}, "shares_at_the_fermi_level_percent": {"Lu 5d": 89, "the rest": 11}, "states_at_the_fermi_level_per_eV_per_atom_of_its_element": {"Lu 5d": 0.72, "Lu 4f": 0.002}}, "structure": {"cell": {"a": 3.475, "c": 5.603}, "sites": [["Lu", "2c", "1/3", "2/3", 0.25]], "relaxed_in": "r²SCAN", "starting_structure": "a measured one from the Crystallography Open Database"}, "ground_state": {"method": "r²SCAN", "program": "our DFT code", "energy_above_hull_meV_per_atom": 0, "magnetic_order": "ferromagnetic"}, "notes_on_the_results": {"notes": ["Within 1.5 eV of the Fermi level the density of states, per eV and atom and averaged over about 0.1 eV, is highest (1.69) at the upper end of that range. Within 1.5 eV of the Fermi level it is lowest (0.72) at the lower end of that range."]}, "run_times": {"this_property": ["Our DFT code, r²SCAN single point with density of states (2 atoms, 1,008 k-points, 5,808-point k-mesh for the density of states, spin-polarised): 40 s on 4 vCPUs (AMD EPYC)."]}}